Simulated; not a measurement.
{"formula": "CaYRh2Ga", "space_group": "Imm2", "property": "surface energy and work function", "of": {"face": "(1 0 1)", "terminations": ["Ga, with Y at 0.72 Å beneath it as cut", "Ca, with 2 Rh at 1.07 Å beneath it as cut"]}, "method": {"name": "r²SCAN on a slab", "program": "dft", "known_error": "In our r²SCAN tests, work functions were 0.2 eV too low on average and up to 0.7 (37 faces of 16 crystals), and five elements' mean surface energies within 21% of measurement; compounds' are untested."}, "notes": ["The surface stress is rough: in our test on one face of a metal, it went from 0.8 to 1.9 N/m with the mesh and the thickness.", "The cut breaks 10.9 Ca–Ga (3.26 to 3.38 Å), 10.9 Ca–Y (3.40 to 3.65 Å), 7.3 Ca–Rh (3.02 Å), 7.3 Rh–Ga (2.51 Å), 7.3 Y–Rh (2.96 Å) and 3.6 Y–Ga (3.28 Å) bonds per nm², for the two new faces together.", "The slab's two sides differ, so its energy and stress are their means, and any pair of numbers is in the order of the terminations.", "The slab is bare and stoichiometric. A learned potential (PET-OMat) chose its cut and starting positions, from which r²SCAN relaxed it, with its middle held. A reconstruction may have been missed, and no other thickness was tried."], "structure": {"cell": {"a": 4.026, "b": 5.831, "c": 8.553}, "sites": [["Ca", "2a", 0, 0, 0], ["Y", "2a", 0, 0, 0.3978], ["Rh", "4d", 0, 0.2568, 0.7052], ["Ga", "2b", 0, 0.5, 0.2007]], "relaxed_in": "r²SCAN", "starting_structure": "a calculated one from the Open Quantum Materials Database", "slab": {"atoms": 20, "thickness_A": 14.6, "surface_cell": {"a": 5.55, "b": 5.55, "gamma": 116.7}}}, "values": {"mean_surface_energy_J_per_m2": 1.33, "work_function_eV": [3.62, 2.41], "mean_tensile_surface_stress_averaged_over_directions_N_per_m": 2.2, "outer_atoms_move_out_from_slab_middle_A": [{"Ga": -0.2}, {"Ca": 0.06}]}, "ground_state": {"method": "r²SCAN", "program": "dft", "energy_above_hull_meV_per_atom": 16, "magnetic_order": "none"}, "notes_on_the_results": {"notes": ["Another cut of this face gives 1.33 J/m², as the mean of its two sides."]}, "run_times": {"this_property": ["The learned potential PET-OMat, first guess at the structure, which DFT may not use (5 atoms): 8 s on 4 vCPUs (AMD EPYC).", "The learned potential PET-OMat, screening and relaxations of candidate slabs, 3 runs (at most 112 atoms): from 34 s (1 face) to 1.8 min (12 faces) on 16 vCPUs, summing to 2.9 min.", "r²SCAN relaxation in a fixed cell, 5 runs (cell with vacuum): from 23 s (15 atoms, 81 k-points, 4 steps) to 75 s (40 atoms, 28 k-points, 5 steps) on 16 vCPUs (AMD EPYC), summing to 3.2 min.", "r²SCAN single point, 7 runs: from 13 s (5 atoms, 14×14×14 k-mesh) to 85 s (40 atoms, 60 k-points, cell with vacuum) on 16 vCPUs, summing to 4.3 min.", "r²SCAN single point, 2 runs (5 atoms): 44 s (1,800 k-points) and 90 s (2,240 k-points) on 4 vCPUs (AMD EPYC).", "Together these used 2.9 vCPU-hours.", "These runs were for 5 cuts of its faces together."]}}